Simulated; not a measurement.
{"material": "amorphous As₄₄Ge₂₂Se₃₄", "family": "infrared chalcogenide glasses", "design": {"base": "As", "second": "Ge", "second_percent": 22, "third": "Se", "third_percent": 34, "fourth": null, "fourth_percent": 0}, "nominal_atomic_percent": {"As": 44.0, "Ge": 22.0, "Se": 34.0}, "method": "One cell of this glass, which learned potentials quenched from the melt and DFT then relaxed. One cell's values scatter about the glass's. The melts were cooled under a load, which was chosen to bring six trial glasses near their measured densities. So fast a quench leaves more disorder than a real glass has, and the composition may really crystallise or unmix. VASP then calculated the cells in r²SCAN+rVV10 at one k-point, without spin. A cell counts as relaxed if no force is over 0.15 eV/Å. A learned potential proposes how the ions follow a strain or a field, and directions in which it slides are pinned. That can leave one cell's modulus a fifth too high. The moduli are Voigt's averages, an upper bound. Neighbours are counted within 0.4 Å of the sum of their covalent radii but not across four-membered rings, and their means are over the atoms. The mean bond length averages each kind of bond's median. The formation energy is from the elements' crystals and molecules, whose runs had their own cutoff and k-meshes, with no correction. The electrons' responses are plain r²SCAN's. The spectrum is of independent electrons on a finer mesh, with the empty bands raised by HSE06's shift. Tauc's line is fitted where α is 100,000 to 400,000 per cm. The index is at 1550 nm, from that spectrum alone. The index leaves out the defects' absorption, below the Tauc gap or under 0.25 eV in r²SCAN. A nearly gapless cell's index can be a fifth from the others'.", "check_against_measurements": {"summary": "Against measurements on chalcogenide films and glasses, this method's mean error, and its root-mean-square error in a change, were: density 3% low and 4% (32 cases, and 1 with no value); Young's modulus 14% low and 20% (32 cases); index 7% high and 11% (18 cases); dielectric constant κ 4% high and 24% (8 cases, and 2 with no value); Tauc gap 22% low and 29% (27 cases). Over amorphous materials of all sorts, they were 1% high and 2% for 50 bond lengths, and 1% high and 13% for 53 coordination numbers. Between like materials the Tauc gap did no better than predicting no change. There were too few cases to judge dielectric constant κ. No formation energy or thermal conductivity was compared.", "properties": {"density": {"bar": "met", "least_change_taken_as_resolved": "10%"}, "Young's modulus": {"bar": "missed, with an error in a change of 20%, against a bar of 13% and 44% for predicting no change", "least_change_taken_as_resolved": "22%"}, "refractive index": {"bar": "missed, with an error in a change of 11%, against a bar of 3.5% and 22% for predicting no change", "least_change_taken_as_resolved": "13%"}, "mean bond length": {"bar": "missed, with an error in a change of 2.7% among films, against a bar of 2% and 22% for predicting no change", "least_change_taken_as_resolved": "4%"}, "mean coordination number": {"bar": "missed, with an error in a change of 13% (15% among films), against a bar of 10% and 69% for predicting no change", "least_change_taken_as_resolved": "17%"}}, "failed": {"Tauc gap, between like materials": "an error in a change of 29%, against a bar of 9% and 24% for predicting no change"}}, "atoms_in_the_cell": {"As": 44, "Ge": 22, "Se": 34}, "density_g_per_cm3": 4.768, "youngs_modulus_gpa": 31.921, "mean_coordination": 2.86, "mean_bond_length_angstrom": 2.445, "formation_energy_ev_per_atom": -0.044, "refractive_index": 3.433, "tauc_gap_ev": 1.109, "bulk_modulus_gpa": 22.922, "shear_modulus_gpa": 12.588, "hse06_gap_between_levels_at_gamma_ev": 1.137, "failures": ["It gave no response to a field. Its ε∞ was very uneven or far too large, as a level in the gap can make it, and is left out."], "structure_from_the_learned_potential": {"cubic_cell_side_angstrom": 13.787, "positions_angstrom": {"As": [[13.269, 4.712, 10.641], [4.925, 5.348, 11.824], [6.49, 6.795, 8.632], [9.715, 4.007, 12.139], [3.502, 8.287, 3.453], [1.541, 10.058, 7.045], [9.077, 1.488, 9.894], [10.044, 10.538, 10.882], [4.814, 7.338, 10.398], [12.342, 12.98, 5.785], [12.943, 1.748, 8.471], [3.511, 13.018, 6.403], [11.932, 9.093, 11.616], [4.907, 3.87, 7.998], [11.084, 3.772, 0.429], [11.959, 5.995, 5.332], [9.69, 4.724, 2.29], [11.205, 12.529, 10.032], [9.396, 13.243, 8.495], [11.954, 6.073, 0.036], [7.806, 12.032, 1.952], [8.721, 7.694, 11.75], [0.479, 2.38, 6.415], [12.458, 13.365, 1.68], [1.848, 0.466, 13.762], [1.671, 11.8, 5.233], [11.371, 11.946, 13.772], [4.634, 7.753, 5.603], [13.404, 1.021, 4.502], [11.961, 4.563, 3.314], [1.359, 4.537, 3.72], [11.261, 5.838, 11.48], [1.03, 12.637, 1.644], [3.527, 1.323, 1.551], [0.638, 5.983, 5.649], [13.088, 10.61, 8.08], [8.817, 6.887, 9.446], [10.354, 0.307, 11.767], [12.453, 9.722, 0.166], [7.053, 12.13, 11.987], [11.46, 7.937, 3.836], [0.369, 6.539, 9.149], [9.774, 6.809, 0.968], [8.203, 5.705, 13.124]], "Ge": [[11.394, 2.424, 4.331], [4.41, 10.676, 0.462], [4.632, 9.594, 8.453], [13.235, 1.676, 0.412], [2.818, 4.454, 11.019], [6.453, 4.527, 9.911], [0.003, 10.067, 10.409], [0.809, 10.884, 13.726], [9.001, 13.291, 3.712], [5.388, 0.671, 0.025], [9.416, 8.506, 5.206], [3.849, 1.855, 8.929], [1.185, 7.689, 3.986], [11.089, 0.684, 7.264], [6.135, 1.629, 5.19], [6.691, 7.191, 4.298], [4.954, 4.283, 2.842], [3.539, 10.571, 4.247], [2.113, 0.87, 7.49], [6.972, 0.542, 10.701], [9.817, 9.079, 8.834], [6.466, 8.633, 11.594]], "Se": [[6.31, 9.319, 0.125], [2.309, 5.192, 8.777], [8.786, 10.055, 6.94], [0.999, 4.989, 12.467], [4.489, 11.947, 2.487], [6.559, 10.528, 10.033], [10.21, 2.702, 6.357], [3.818, 1.167, 4.908], [5.356, 13.773, 9.031], [7.839, 9.114, 3.499], [3.584, 3.659, 0.981], [2.64, 2.091, 10.959], [9.855, 1.489, 2.737], [11.986, 8.433, 7.985], [8.518, 6.279, 5.573], [12.433, 1.51, 11.847], [2.841, 11.228, 8.715], [6.145, 6.213, 2.183], [6.135, 2.232, 12.185], [0.954, 11.911, 11.606], [2.572, 9.261, 0.135], [7.713, 0.129, 0.457], [1.48, 8.183, 10.514], [13.318, 9.443, 4.102], [9.618, 10.734, 1.095], [7.43, 13.437, 5.509], [5.326, 10.125, 5.915], [6.688, 2.684, 3.133], [4.622, 12.484, 12.494], [10.755, 11.853, 4.406], [0.486, 13.557, 8.859], [1.086, 6.265, 2.063], [6.886, 2.917, 7.046], [3.605, 4.824, 4.731]]}}, "structure_relaxed_by_dft": {"cubic_cell_side_angstrom": 13.82, "positions_angstrom": {"As": [[13.312, 4.773, 10.586], [5.06, 5.307, 11.723], [6.511, 6.811, 8.647], [9.648, 4.112, 12.059], [3.558, 8.268, 3.455], [1.6, 9.985, 7.162], [9.06, 1.571, 9.971], [10.021, 10.597, 10.973], [4.824, 7.36, 10.382], [12.37, 12.992, 5.799], [12.971, 1.767, 8.433], [3.576, 12.943, 6.56], [11.93, 9.115, 11.643], [4.89, 3.904, 7.865], [10.93, 3.641, 0.375], [12.02, 5.948, 5.291], [9.65, 4.683, 2.311], [11.182, 12.562, 10.035], [9.354, 13.357, 8.549], [11.95, 5.912, 0.109], [7.868, 11.924, 1.999], [8.702, 7.77, 11.785], [0.502, 2.339, 6.373], [12.436, 13.512, 1.551], [1.796, 0.579, 13.762], [1.781, 11.735, 5.346], [11.326, 11.951, 13.785], [4.646, 7.711, 5.663], [13.422, 0.971, 4.477], [11.981, 4.549, 3.23], [1.372, 4.491, 3.607], [11.312, 5.927, 11.523], [0.991, 12.757, 1.618], [3.206, 1.486, 1.617], [0.675, 5.901, 5.583], [13.151, 10.674, 8.102], [8.838, 6.942, 9.497], [10.429, 0.389, 11.763], [12.505, 9.754, 0.14], [7.08, 12.349, 12.211], [11.506, 7.944, 3.854], [0.41, 6.671, 9.155], [9.805, 6.782, 0.991], [8.177, 5.761, 13.163]], "Ge": [[11.428, 2.401, 4.297], [4.423, 10.75, 0.482], [4.694, 9.54, 8.569], [13.098, 1.867, 0.34], [2.865, 4.526, 11.038], [6.507, 4.468, 9.786], [13.784, 10.125, 10.444], [0.803, 10.969, 13.755], [9.089, 13.242, 3.692], [5.408, 0.727, 0.409], [9.482, 8.544, 5.289], [3.865, 1.928, 8.907], [1.221, 7.666, 3.949], [11.09, 0.681, 7.265], [6.157, 1.482, 5.069], [6.738, 7.131, 4.388], [4.956, 4.24, 2.77], [3.627, 10.548, 4.261], [2.136, 0.82, 7.507], [6.945, 0.719, 10.933], [9.835, 9.166, 8.904], [6.446, 8.747, 11.56]], "Se": [[6.295, 9.362, 0.102], [2.407, 5.363, 8.828], [8.862, 10.164, 6.969], [0.983, 5.033, 12.44], [4.45, 12.023, 2.513], [6.509, 10.628, 10.023], [10.265, 2.724, 6.331], [3.897, 0.861, 4.79], [5.365, 0.076, 9.242], [7.88, 9.058, 3.546], [3.555, 3.754, 0.881], [2.633, 2.178, 10.928], [9.851, 1.449, 2.735], [11.998, 8.472, 8.074], [8.591, 6.296, 5.697], [12.472, 1.654, 11.78], [2.897, 11.203, 8.807], [6.282, 6.136, 2.245], [6.127, 2.32, 12.515], [0.888, 11.982, 11.631], [2.568, 9.342, 0.155], [7.861, 13.752, 0.391], [1.44, 8.248, 10.654], [13.406, 9.426, 4.092], [9.745, 10.648, 1.264], [7.575, 13.43, 5.525], [5.359, 10.07, 5.946], [6.633, 2.527, 2.946], [4.594, 12.615, 12.675], [10.894, 11.832, 4.305], [0.484, 13.612, 8.899], [1.113, 6.278, 2.002], [6.828, 2.843, 6.908], [3.613, 4.714, 4.683]]}}, "run_times": ["melt and quench on a learned NEP in LAMMPS, and an anneal on PET-MAD-S 1.6, 6 runs (100 atoms): 823 to 996 s each on 4 vCPUs (AMD EPYC, Intel Xeon).", "r²SCAN+rVV10 relaxation in VASP, 6 runs (100 atoms): 412 to 1,402 s each on 16 vCPUs (AMD EPYC, Intel Xeon).", "r²SCAN response to a field in VASP, 4 runs (100 atoms): 1,516 to 4,083 s each on 16 vCPUs (AMD EPYC, Intel Xeon).", "r²SCAN+rVV10 force constants in VASP, 3 runs (100 atoms): 419 to 675 s each on 16 vCPUs (AMD EPYC, Intel Xeon).", "r²SCAN+rVV10 elastic constants in VASP, 6 runs (100 atoms): 637 to 1,459 s each on 16 vCPUs (AMD EPYC).", "HSE06 levels in VASP, 4 runs (100 atoms): 131 to 210 s each on 16 vCPUs (AMD EPYC, Intel Xeon).", "r²SCAN optical spectrum in VASP, 4 runs (100 atoms): 516 to 710 s each on 16 vCPUs (AMD EPYC)."]}